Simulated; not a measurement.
{"formula": "C12H6MnN2O4", "space_group": "C2/c", "property": "electronic permittivity and Born charges", "method": {"name": "HSE06 perturbation theory, with the ions held, on the structure from r²SCAN+rVV10, in its magnetic order", "program": "dft", "known_error": "In our tests of HSE06 on 15 magnetic insulators, beside four in which it gave no value or didn't finish, the electronic permittivity was typically 6% from the measured one, and no crystal's mean error was much over 10%, except in two compounds of Eu, whose values were 20 and 51% too high, but no tested crystal was molecular or hydrogen-bonded."}, "notes": ["The indices and the reflectance, at normal incidence, hold well below the gap and above the vibrations, and the polarisability is by Clausius and Mossotti's relation. A single permittivity is a mean over directions, and the single index and the reflectance follow from the mean electronic permittivity. The principal indices are listed lowest first, and the birefringence is their spread.", "Tensors have x along a and y in the plane of a and b, and a Born tensor is that of the atom at its site's listed position, with a row for each direction of the field. An element's sites are numbered in the structure's order.", "The structure's stability wasn't tested in HSE06.", "The remaining notes are on the crystal's structure and ground state.", "Without a U, the gap in r²SCAN+rVV10 of a compound with moments on an open d shell can be several times too narrow.", "r²SCAN+rVV10 can choose the wrong magnetic order, or give one to a crystal that really has none."], "caution": "Some of these results are doubtful; see the notes after them.", "structure": {"cell": {"a": 12.084, "b": 14.621, "c": 8.944, "beta": 132.87}, "sites": [["Mn", "4e", 0, 0.034, 0.25], ["C", "8f", 0.0604, 0.244, 0.249], ["C", "8f", 0.133, 0.3247, 0.2762], ["C", "8f", 0.1787, 0.0886, 0.7007], ["C", "8f", 0.2022, 0.1626, 0.209], ["C", "8f", 0.2274, 0.2587, 0.7782], ["C", "8f", 0.2405, 0.324, 0.2621], ["O", "8f", 0.1413, 0.0748, 0.7994], ["O", "8f", 0.1569, 0.0347, 0.5727], ["N", "8f", 0.0988, 0.163, 0.2233], ["H", "8f", 0.1104, 0.3882, 0.3131], ["H", "8f", 0.1462, 0.2621, 0.794], ["H", "8f", 0.2261, 0.0964, 0.1823]], "relaxed_in": "r²SCAN+rVV10", "starting_structure": "a measured one from the Crystallography Open Database"}, "values": {"electronic_permittivity": 2.78, "refractive_index": 1.67, "principal_refractive_indices": [1.475, 1.685, 1.827], "birefringence": 0.351, "reflectance_below_the_gap": 0.063, "electronic_polarisability_Å3_per_formula_unit": 25.8, "electronic_permittivity_tensor": [[3.33, 0, -0.1], [0, 2.84, 0], [-0.1, 0, 2.18]], "born_charges_e": [{"site": "Mn", "mean": 2.56, "tensor": [[2.3, 0, -0.15], [0, 2.93, 0], [-0.26, 0, 2.45]]}, {"site": "C1", "mean": 0.37, "tensor": [[0.74, 0.52, 0.14], [-0.15, 0.2, 0.01], [0.08, 0.03, 0.16]]}, {"site": "C2", "mean": -0.37, "tensor": [[-0.82, -0.45, -0.19], [-0.09, -0.2, -0.06], [-0.06, 0, -0.08]]}, {"site": "C3", "mean": 1.88, "tensor": [[2.21, 0.74, -0.91], [0.7, 1.84, 0.34], [-1.15, 0.82, 1.58]]}, {"site": "C4", "mean": 0.11, "tensor": [[-0.07, -0.37, -0.03], [0.17, 0.36, 0.06], [0.04, 0.11, 0.04]]}, {"site": "C5", "mean": -0.21, "tensor": [[-0.03, 0.44, 0.11], [-0.14, -0.48, 0], [-0.12, -0.11, -0.11]]}, {"site": "C6", "mean": 0.15, "tensor": [[0.44, -0.28, 0], [-0.1, 0.01, 0.01], [0.07, 0.01, -0.01]]}, {"site": "O1", "mean": -1.53, "tensor": [[-2.13, -0.89, 0.58], [-0.73, -1.37, -0.03], [0.91, 0.1, -1.09]]}, {"site": "O2", "mean": -1.54, "tensor": [[-1.09, -0.05, 0.48], [-0.06, -1.71, -0.3], [0.39, -0.7, -1.82]]}, {"site": "N", "mean": -0.6, "tensor": [[-0.6, -0.27, -0.06], [-0.16, -0.78, -0.01], [-0.05, -0.09, -0.43]]}, {"site": "H1", "mean": 0.13, "tensor": [[0.13, 0.12, 0.06], [0.07, 0.1, -0.02], [0.04, 0, 0.16]]}, {"site": "H2", "mean": 0.11, "tensor": [[0, 0.03, -0.07], [0.02, 0.12, -0.01], [0, 0, 0.21]]}, {"site": "H3", "mean": 0.22, "tensor": [[0.06, -0.03, -0.03], [0.02, 0.45, 0.12], [-0.03, 0.08, 0.16]]}]}, "ground_state": {"method": "r²SCAN+rVV10", "program": "dft", "energy_above_hull_meV_per_atom": 219, "magnetic_order": "antiferromagnetic"}, "notes_on_the_results": {"notes": ["Where the gap without exact exchange is narrow or closed, as it is here, HSE06's electronic permittivity can be far off."]}, "run_times": {"this_property": ["HSE06 single point (50 atoms, 16 k-points, spin-polarised): 3.2 min on 16 vCPUs (Intel Xeon).", "HSE06 DFPT permittivity and Born charges with their ground state (50 atoms, 16 k-points, further k-points of its own for the field's response, spin-polarised): 20 min on 32 vCPUs (Intel Xeon).", "Together these used 12 vCPU-hours."]}}